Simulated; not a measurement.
{"formula": "Ba2Ca2Ga3", "space_group": "C2/m", "property": "Bader charges", "method": {"name": "r²SCAN, with Bader's analysis of the density", "program": "our DFT code", "known_error": "In our tests on over 100 crystals, our DFT code's and VASP's mean charges of an element differed by 0.01 e in the median, and by about 0.3 e at most, in perchlorates, where our DFT code's match a calculation with all the electrons."}, "notes": ["Sites are numbered by element in the order of the structure's list, and are given only where an element's atoms differ by 0.05 e or more.", "A Bader charge is not an oxidation state: in a salt it's usually smaller, and in an alloy it also counts how the atoms share the space.", "Our own script averages the atoms' charges, and gives any maximum of the density on a bond between two like atoms of a non-metal or metalloid to those atoms.", "Electrons between the atoms, as in an electride, count as an atom's unless the density has a maximum there."], "caution": "The crystal's structure or ground state is in some doubt; see the notes after the results.", "values": {"mean_charges_e": {"Ba": 0.99, "Ca": 1.25, "Ga": -1.49}, "charges_of_unlike_sites_e": {"Ga1": -1.73, "Ga2": -1.37}, "mean_basin_volumes_Å3": {"Ba": 36.6, "Ca": 19.0, "Ga": 42.1}}, "structure": {"cell": {"a": 15.381, "b": 3.982, "c": 8.136, "beta": 107.52}, "sites": [["Ba", "4i", 0.314, 0, 0.7471], ["Ca", "4i", 0.4359, 0, 0.2446], ["Ga", "2a", 0, 0, 0], ["Ga", "4i", 0.0805, 0, 0.4707]], "relaxed_in": "r²SCAN", "starting_structure": "a calculated one from the Alexandria database"}, "ground_state": {"method": "r²SCAN", "program": "our DFT code", "energy_above_hull_meV_per_atom": 103, "magnetic_order": "ferromagnetic", "kind_of_order_is_decided_in_this_method": false}, "notes_on_the_results": {"notes": ["The remaining notes are on the crystal's structure and ground state.", "The magnetic order is undecided, since no order with opposed spins was tried. DFT often gives a metal weak moments that the real one lacks, so this one's may not be real."]}, "run_times": {"this_property": ["Our DFT code, r²SCAN single point with Bader charges, 2 runs (7 atoms, 432 k-points, spin-polarised): 40 to 86 s each on 16 vCPUs."]}}